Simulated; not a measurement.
{"formula": "Nb5Pt3", "space_group": "Cmmm", "property": "orbital make-up of the electronic states", "method": {"name": "r²SCAN, with Löwdin's projections of the states", "program": "our DFT code", "known_error": "In our tests on 61 crystals, our DFT code and VASP agreed within 0.05 eV on a centre and 1 point on a share nine times in ten, but another choice of orbitals often changes a share by 10 to 60% of itself, and typically moves a centre by 0.1 eV, or by 0.3 for an early metal's d and 0.7 for a metal's p."}, "notes": ["Our DFT code projects the states on free atoms' orbitals, made orthogonal by Löwdin's method, and our own script averages over energy, so counts and shares are approximate.", "A shell's centre is the mean energy of the middle 80% of its filled states, over all its element's atoms, and its marks are the means around their 10% and 90% points. Its count includes its share of the bonds, so a formally empty shell has one too.", "Energies are from the Fermi level, and states are counted down to −12 eV, or −17 for Nb 4d. A shell may have gaps between its marks, so its centre is a mean and needn't be a level. Weight in a distant band can pull a mark far out, and the centre too.", "Densities of states are of both spins, and are converged to about 5%, except beside narrow peaks and in dips. Those at the Fermi level are averaged over about 0.1 eV, so beside a steep edge they take in its tail.", "The rest of the states lies in shells that aren't named, such as most elements' outer s, or in no orbital, as between the atoms. Most metals' empty p shells aren't projected on, so their neighbours' counts and shares take in part of that weight.", "These states are calculated without spin–orbit coupling, which would split Pt 5d."], "structure": {"cell": {"a": 7, "b": 8.813, "c": 4.359}, "sites": [["Nb", "2a", 0, 0, 0], ["Nb", "4e", 0.25, 0.25, 0], ["Nb", "4j", 0, 0.2832, 0.5], ["Pt", "2b", 0.5, 0, 0], ["Pt", "4h", 0.225, 0, 0.5]], "relaxed_in": "r²SCAN", "starting_structure": "a calculated one from the Alexandria database"}, "values": {"filled_shells": {"Nb 4d": {"electrons_per_atom": 4.2, "centre_eV": -2.37, "lower_mark_eV": -5.3, "upper_mark_eV": -0.5}, "Pt 5d": {"electrons_per_atom": 8.8, "centre_eV": -4.12, "lower_mark_eV": -5.5, "upper_mark_eV": -1.8}}, "states_at_the_fermi_level_per_eV_per_atom": 0.7, "mean_states_per_eV_per_atom_in_ranges_from_the_fermi_level": {"−1.5 to 0 eV": 0.89, "−0.3 to 0 eV": 0.83, "0 to 0.3 eV": 0.61, "0 to 1.5 eV": 0.71}, "shares_at_the_fermi_level_percent": {"Nb 4d": 68, "Pt 5d": 18, "the rest": 13}, "states_at_the_fermi_level_per_eV_per_atom_of_its_element": {"Nb 4d": 0.76, "Pt 5d": 0.34}}, "ground_state": {"method": "r²SCAN", "program": "our DFT code", "energy_above_hull_meV_per_atom": 75, "magnetic_order": "none"}, "notes_on_the_results": {"notes": ["Within 1.5 eV of the Fermi level the density of states, per eV and atom and averaged over about 0.1 eV, is highest (1.03) at −1.30 eV. Within 1.5 eV of the Fermi level it is lowest (0.56) at +0.30 eV."]}, "run_times": {"this_property": ["Our DFT code, r²SCAN single point with density of states (8 atoms, 392 k-points, 2,160-point k-mesh for the density of states): 17 s on 16 vCPUs (AMD EPYC)."]}}